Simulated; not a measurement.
{"material": "amorphous Sc₀.₆Nb₀.₄O₁.₉ on GaN", "family": "amorphous insulators on GaN and silicon carbide", "design": {"channel": "GaN", "host": "Sc", "guest": "Nb", "share": 0.4, "nitrogen": 0}, "what": "one cell of amorphous Sc₀.₆Nb₀.₄O₁.₉", "formula": "Nb14Sc22O68", "method": "Quenched from the melt with the learned potential PET-MAD, which also gave the vibrations, and relaxed with its cell in r²SCAN (our DFT code). The gap with vibrations is from one snapshot, so its difference from the gap at rest is noisy. A gap is at Γ. It passes over one filled level for every 20 anions, and up to as many empty ones that are spread over fewer than ten atoms. The number of empty levels that are passed over is 0 in r²SCAN, 0 in HSE06, and in dielectric-dependent PBE0 0 at rest and 2 in the snapshot. So those four gaps may not all end on the same level. With no empty level passed over in each, and the same filled ones, the gaps would be 3.69, 4.77, 5.39 and 5.00 eV. Our DFT code is version 0.2.0, and VASP is version 6.6.1, in our patched build r10. PET-MAD gives forces in two ways, as the gradient of its energy and by a quicker direct prediction, which needn't agree with it. This cell was quenched with the gradient, and the glasses in the method's own check against measurements with the direct forces. The optical permittivity is from r²SCAN in VASP.", "check_against_measurements": {"summary": "Barriers for holes were compared with 18 photoemission values from three groups, mostly of simple oxides on GaN. A change of insulator within one group's values was 0.63 eV off, against 1.03 eV for predicting no change, but among the metal oxides alone it was hardly better than predicting no change. Barriers for electrons failed the same check (1.6 eV off, no better than no change), and oxynitrides, the interface's own dipole and the other properties are unchecked.", "properties": {"barrier for holes": {"bar": "missed, with an error in a change of 0.63 eV, where 0.5 was allowed and predicting no change gives 1.03", "least_change_taken_as_resolved": "0.65 eV"}}, "failed": {"barrier for electrons": "an error in a change of 1.63 eV, against a bar of 0.50 and 1.60 for predicting no change"}}, "known_limit": "Against 12 measured cases on GaN and SiC, ten of this method's conduction edges were within about 0.8 eV, as often high as low. MgO's was about 3 eV too low, and that of an oxide of Al and Ti 1.5 eV too high. So a change in the barrier for electrons between insulators was no better than predicting none.", "caveats": ["By our own rule, a cell is partly crystallised if its cations' strongest Bragg peak is over half a perfect crystal's. Glassy ones have 0.15 to 0.4 of it, and some lie between.", "The hybrid's gaps of these glasses can miss those of real films by about 2 eV either way. Silica's is 9.9 eV against a measured 8.9 (Afanas'ev and Stesmans, 2000), and MgO's barriers on GaN are 2.3 eV for holes and 0.1 for electrons, against a measured 1.2 and 2.8 (Supardan and colleagues, 2019)."], "quench_ps": 14.1, "partly_crystallised": false, "density_g_cm3": 4.08, "optical_permittivity_zz": 4.285, "gap_ev": {"r2scan": 3.694, "hse06": 4.771, "dielectric_dependent_pbe0": 5.389, "dielectric_dependent_pbe0_with_vibrations": 5.311}, "cations": {"Nb": {"anions_around": 5.429, "median_bond_angstrom": 1.938}, "Sc": {"anions_around": 6.0, "median_bond_angstrom": 2.12}}, "largest_force_left_ev_angstrom": 0.016, "structure_from_learned_potential": {"lattice_angstrom": [[11.117, 0.0, 0.0], [0.0, 11.117, 0.0], [0.0, 0.0, 11.117]], "sites_fractional": [["Nb", 0.5836, 0.7149, 0.4483], ["Nb", 0.0074, 0.4169, 0.1917], ["O", 0.4335, 0.9319, 0.3393], ["O", 0.9142, 0.3083, 0.0956], ["O", 0.6648, 0.7753, 0.863], ["O", 0.045, 0.988, 0.7694], ["O", 0.1886, 0.3599, 0.5566], ["Sc", 0.0165, 0.6339, 0.4254], ["O", 0.7251, 0.0038, 0.8717], ["Sc", 0.7406, 0.4758, 0.499], ["Nb", 0.7681, 0.8717, 0.9923], ["O", 0.8523, 0.071, 0.3458], ["Sc", 0.2288, 0.5555, 0.5821], ["Sc", 0.2979, 0.0811, 0.9817], ["Nb", 0.2327, 0.9658, 0.6838], ["Nb", 0.3801, 0.3676, 0.1172], ["O", 0.2428, 0.7586, 0.2183], ["O", 0.5661, 0.352, 0.0937], ["O", 0.4768, 0.1046, 0.019], ["O", 0.3025, 0.0336, 0.1725], ["O", 0.5657, 0.1015, 0.7369], ["Nb", 0.2309, 0.7786, 0.0517], ["Sc", 0.9583, 0.4881, 0.7221], ["O", 0.4045, 0.3331, 0.6778], ["Sc", 0.4823, 0.9784, 0.1616], ["O", 0.2028, 0.2133, 0.8963], ["O", 0.0602, 0.1022, 0.1203], ["Sc", 0.8843, 0.1429, 0.1825], ["O", 0.4234, 0.7175, 0.3993], ["O", 0.3961, 0.8602, 0.0491], ["O", 0.6435, 0.6338, 0.5842], ["O", 0.3231, 0.9854, 0.8172], ["O", 0.855, 0.5652, 0.4003], ["O", 0.9832, 0.4707, 0.9005], ["Sc", 0.2292, 0.2896, 0.7356], ["O", 0.9053, 0.361, 0.4996], ["Sc", 0.3572, 0.3109, 0.4573], ["Sc", 0.703, 0.9749, 0.6839], ["O", 0.036, 0.3071, 0.7391], ["O", 0.047, 0.5838, 0.5955], ["O", 0.1477, 0.9839, 0.3494], ["O", 0.3246, 0.5078, 0.1755], ["Sc", 0.3074, 0.5998, 0.3253], ["Sc", 0.9276, 0.6257, 0.975], ["O", 0.6134, 0.3072, 0.8441], ["O", 0.9304, 0.7792, 0.3499], ["O", 0.6819, 0.0495, 0.5067], ["Sc", 0.0389, 0.3095, 0.9471], ["O", 0.731, 0.3015, 0.3364], ["O", 0.8971, 0.6576, 0.7836], ["O", 0.5544, 0.5993, 0.0592], ["O", 0.2767, 0.2424, 0.121], ["O", 0.171, 0.9278, 0.9987], ["Sc", 0.7147, 0.6221, 0.7576], ["O", 0.9466, 0.157, 0.8879], ["Nb", 0.3592, 0.555, 0.8209], ["Sc", 0.8351, 0.9103, 0.4248], ["O", 0.3486, 0.4872, 0.4542], ["O", 0.1779, 0.1288, 0.6595], ["O", 0.3333, 0.9507, 0.5449], ["Sc", 0.0062, 0.0001, 0.9638], ["O", 0.2185, 0.4761, 0.7702], ["O", 0.4555, 0.3147, 0.2823], ["Nb", 0.5996, 0.4709, 0.9642], ["O", 0.5635, 0.8756, 0.5647], ["O", 0.1251, 0.4133, 0.0838], ["O", 0.0153, 0.2526, 0.2915], ["O", 0.5691, 0.0939, 0.2992], ["O", 0.4015, 0.4192, 0.9493], ["Nb", 0.6144, 0.2438, 0.2376], ["Sc", 0.6292, 0.1418, 0.9358], ["Sc", 0.7977, 0.6727, 0.2659], ["O", 0.7061, 0.171, 0.1104], ["O", 0.6186, 0.8844, 0.0802], ["O", 0.7496, 0.5246, 0.9292], ["O", 0.8014, 0.7284, 0.081], ["O", 0.998, 0.1601, 0.5251], ["O", 0.8614, 0.9865, 0.0804], ["O", 0.6935, 0.8149, 0.3586], ["O", 0.1, 0.6886, 0.008], ["O", 0.9233, 0.8441, 0.9048], ["O", 0.3381, 0.6798, 0.9324], ["Sc", 0.2711, 0.8544, 0.3904], ["Nb", 0.5109, 0.0122, 0.4692], ["Nb", 0.0582, 0.3065, 0.4547], ["Sc", 0.5213, 0.7549, 0.9775], ["O", 0.5406, 0.5524, 0.8174], ["O", 0.7896, 0.4802, 0.673], ["O", 0.1957, 0.6881, 0.4416], ["O", 0.8478, 0.8766, 0.6126], ["O", 0.0856, 0.4684, 0.3504], ["O", 0.1516, 0.8176, 0.6728], ["Nb", 0.5565, 0.2593, 0.6862], ["Nb", 0.987, 0.1426, 0.7156], ["O", 0.9214, 0.5583, 0.1635], ["O", 0.2237, 0.2255, 0.373], ["Nb", 0.1763, 0.1114, 0.2482], ["O", 0.3623, 0.6345, 0.6781], ["Sc", 0.9759, 0.8111, 0.7267], ["Sc", 0.8065, 0.1892, 0.4847], ["O", 0.6582, 0.3085, 0.5638], ["O", 0.4597, 0.1658, 0.5214], ["O", 0.8252, 0.128, 0.6701], ["O", 0.6364, 0.5879, 0.3516]]}, "structure_after_r2scan": {"lattice_angstrom": [[11.272, 0.042, 0.034], [0.042, 11.247, -0.029], [0.034, -0.029, 10.843]], "sites_fractional": [["Nb", 0.5878, 0.7195, 0.4534], ["Nb", 0.004, 0.4156, 0.1934], ["O", 0.4413, 0.9246, 0.3379], ["O", 0.9116, 0.3098, 0.0957], ["O", 0.6681, 0.7781, 0.8614], ["O", 0.0445, 0.9891, 0.765], ["O", 0.1865, 0.3626, 0.5568], ["Sc", 0.0192, 0.6336, 0.4195], ["O", 0.7219, 0.005, 0.8753], ["Sc", 0.7419, 0.4768, 0.4983], ["Nb", 0.7666, 0.8728, 0.994], ["O", 0.8514, 0.0735, 0.3452], ["Sc", 0.2282, 0.5534, 0.5776], ["Sc", 0.297, 0.0805, 0.9811], ["Nb", 0.2289, 0.9718, 0.6767], ["Nb", 0.3775, 0.357, 0.1173], ["O", 0.263, 0.7592, 0.2142], ["O", 0.565, 0.3533, 0.096], ["O", 0.4749, 0.1115, 0.0218], ["O", 0.3012, 0.0286, 0.1745], ["O", 0.5666, 0.105, 0.739], ["Nb", 0.2358, 0.7824, 0.0464], ["Sc", 0.9578, 0.4894, 0.72], ["O", 0.4004, 0.3329, 0.6755], ["Sc", 0.4804, 0.9765, 0.1585], ["O", 0.1998, 0.2125, 0.8964], ["O", 0.0584, 0.096, 0.1245], ["Sc", 0.8836, 0.1439, 0.1797], ["O", 0.4272, 0.7176, 0.4138], ["O", 0.3971, 0.8682, 0.0315], ["O", 0.6462, 0.6372, 0.5889], ["O", 0.3191, 0.9891, 0.8118], ["O", 0.8569, 0.5676, 0.4043], ["O", 0.9816, 0.4732, 0.902], ["Sc", 0.2264, 0.2906, 0.7354], ["O", 0.9025, 0.3595, 0.5019], ["Sc", 0.3531, 0.3084, 0.4569], ["Sc", 0.7028, 0.9752, 0.6859], ["O", 0.0332, 0.3068, 0.7394], ["O", 0.0494, 0.5889, 0.5955], ["O", 0.1516, 0.9772, 0.3552], ["O", 0.3194, 0.4935, 0.178], ["Sc", 0.3262, 0.6017, 0.3214], ["Sc", 0.9341, 0.63, 0.9777], ["O", 0.6086, 0.3119, 0.8424], ["O", 0.9323, 0.7787, 0.3479], ["O", 0.681, 0.0521, 0.5081], ["Sc", 0.0364, 0.3101, 0.9456], ["O", 0.7279, 0.3001, 0.3357], ["O", 0.8978, 0.658, 0.7839], ["O", 0.5503, 0.6035, 0.0671], ["O", 0.2723, 0.236, 0.123], ["O", 0.172, 0.9295, 0.9954], ["Sc", 0.7173, 0.6218, 0.7627], ["O", 0.9487, 0.1549, 0.8933], ["Nb", 0.3587, 0.5504, 0.8218], ["Sc", 0.8391, 0.9114, 0.4219], ["O", 0.3488, 0.483, 0.4499], ["O", 0.1759, 0.1324, 0.6545], ["O", 0.3384, 0.9555, 0.5424], ["Sc", 0.0062, 0.9959, 0.9649], ["O", 0.2187, 0.4746, 0.7739], ["O", 0.4523, 0.3061, 0.2828], ["Nb", 0.597, 0.4755, 0.9701], ["O", 0.5663, 0.8786, 0.5682], ["O", 0.1221, 0.4085, 0.0853], ["O", 0.0143, 0.2508, 0.2921], ["O", 0.5688, 0.091, 0.2965], ["O", 0.4027, 0.4171, 0.948], ["Nb", 0.6135, 0.2407, 0.236], ["Sc", 0.6255, 0.1454, 0.9319], ["Sc", 0.7983, 0.6743, 0.2674], ["O", 0.7068, 0.1729, 0.1063], ["O", 0.6166, 0.8786, 0.0826], ["O", 0.7462, 0.5243, 0.936], ["O", 0.8049, 0.7302, 0.0812], ["O", 0.9927, 0.159, 0.5254], ["O", 0.8595, 0.9854, 0.0835], ["O", 0.6987, 0.8159, 0.3615], ["O", 0.1026, 0.6963, 0.009], ["O", 0.9203, 0.8475, 0.9009], ["O", 0.3379, 0.6773, 0.9334], ["Sc", 0.2782, 0.8491, 0.3945], ["Nb", 0.5134, 0.0132, 0.4685], ["Nb", 0.0557, 0.3056, 0.4568], ["Sc", 0.5221, 0.7545, 0.9713], ["O", 0.5401, 0.5603, 0.8225], ["O", 0.7899, 0.4812, 0.6754], ["O", 0.2001, 0.6787, 0.4306], ["O", 0.8479, 0.8795, 0.6118], ["O", 0.0777, 0.461, 0.3557], ["O", 0.1489, 0.8259, 0.6544], ["Nb", 0.5524, 0.2605, 0.6839], ["Nb", 0.9846, 0.1423, 0.716], ["O", 0.9281, 0.5622, 0.1667], ["O", 0.2187, 0.2195, 0.3785], ["Nb", 0.1747, 0.1047, 0.2526], ["O", 0.3621, 0.6269, 0.6749], ["Sc", 0.9762, 0.8102, 0.7208], ["Sc", 0.8053, 0.1899, 0.487], ["O", 0.6566, 0.3122, 0.5649], ["O", 0.4609, 0.1662, 0.5199], ["O", 0.8236, 0.1298, 0.6748], ["O", 0.6382, 0.5932, 0.3507]]}, "run_times": ["r²SCAN and HSE06 on the channel's crystal in our DFT code (4 atoms): 11 s on 16 vCPUs (Intel Xeon).", "melt and quench of the insulator on the channel with PET-MAD, 10 runs (287 atoms): 770 to 1,794 s each on 16 vCPUs (AMD EPYC, Intel Xeon).", "r²SCAN relaxation of the stack in our DFT code, 10 runs (377 atoms): 385 to 1,036 s each on 16 vCPUs (AMD EPYC, Intel Xeon).", "melt, quench and vibrations of the glass with PET-MAD, on its energy's gradient, 6 runs (104 atoms): 3,013 to 3,634 s each on 4 vCPUs (AMD EPYC).", "r²SCAN relaxation of the glass in our DFT code, 6 runs (104 atoms): 134 to 355 s each on 16 vCPUs (AMD EPYC, Intel Xeon).", "levels of the glass in our DFT code, once with HSE06 and twice with dielectric-dependent PBE0, 6 runs (104 atoms): 262 to 483 s each on 16 vCPUs (AMD EPYC, Intel Xeon)."]}